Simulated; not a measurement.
{"formula": "VO3", "space_group": "C2/m", "property": "infrared spectrum", "method": {"name": "r²SCAN+rVV10, from the harmonic vibrations at Γ and the Born charges, with those charges from Berry phases, and with the electronic permittivity in HSE06", "program": "dft", "known_error": "In our tests of r²SCAN on 200 measured infrared and Raman lines of 41 crystals, half of the frequencies were within 1.6% and nine in ten within 7%, soft ones worst, but no intensity was compared with a measurement; none of those tests was on a magnet."}, "notes": ["In our tests HSE06's electronic permittivity was 5% below the measured one in MnO, and 7 to 25% below PBEsol+U's in four oxides.", "By symmetry, the optical modes are 16Ag + 8Bg, seen in Raman spectra alone; and 7Au + 14Bu, seen in infrared spectra alone.", "Only a few kinds of bond are examined in naming a mode's motion, so it may also stretch others.", "The magnetic order has less symmetry than the atoms, and the modes are averaged over its domains, so any splitting that it causes is left out.", "The lines are at their harmonic, transverse frequencies. Stability away from Γ wasn't calculated. Intensities are areas, averaged over directions and for a mole of the formula as it's written. A relative one has the largest as 100, and is null where symmetry forbids the line. Brackets give the direction of the field that is absorbed. Only the main shares of the kinetic energy are given.", "The remaining notes are on the crystal's structure and ground state.", "Where the moments lie on non-metals, the gap in r²SCAN+rVV10 can be far narrower than a hybrid functional's.", "r²SCAN+rVV10 can choose the wrong magnetic order, or give one to a crystal that really has none."], "caution": "The crystal's structure or ground state is in some doubt; see the notes after the results.", "values": {"infrared_active_lines": 21, "strongest_line_cm-1": 486, "its_intensity_km_per_mol": 1776, "total_intensity_km_per_mol": 4815, "highest_polar_longitudinal_frequency_cm-1": 1137, "lines": [{"frequency_cm-1": 55, "symmetry": "Bu (⊥ b)", "relative_intensity": 0, "raman_active": false, "kinetic_energy": "O 95%", "motion": "shifts O₂ groups"}, {"frequency_cm-1": 80, "symmetry": "Au (∥ b)", "relative_intensity": 0, "raman_active": false, "kinetic_energy": "O 95%", "motion": "shifts O₂ groups"}, {"frequency_cm-1": 82, "symmetry": "Bg", "relative_intensity": null, "raman_active": true, "kinetic_energy": "O 73%, V 27%", "motion": "turns O₂ groups"}, {"frequency_cm-1": 87, "symmetry": "Bu (⊥ b)", "relative_intensity": 0, "raman_active": false, "kinetic_energy": "O 95%", "motion": "shifts O₂ groups"}, {"frequency_cm-1": 89, "symmetry": "Bg", "relative_intensity": null, "raman_active": true, "kinetic_energy": "O 62%, V 38%"}, {"frequency_cm-1": 90, "symmetry": "Ag", "relative_intensity": null, "raman_active": true, "kinetic_energy": "O 92%", "motion": "turns O₂ groups"}, {"frequency_cm-1": 95, "symmetry": "Ag", "relative_intensity": null, "raman_active": true, "kinetic_energy": "V 54%, O 46%"}, {"frequency_cm-1": 102, "symmetry": "Ag", "relative_intensity": null, "raman_active": true, "kinetic_energy": "V 57%, O 43%"}, {"frequency_cm-1": 143, "symmetry": "Ag", "relative_intensity": null, "raman_active": true, "kinetic_energy": "O 65%, V 35%"}, {"frequency_cm-1": 150, "symmetry": "Bu (⊥ b)", "relative_intensity": 0, "raman_active": false, "kinetic_energy": "O 76%, V 24%"}, {"frequency_cm-1": 156, "symmetry": "Ag", "relative_intensity": null, "raman_active": true, "kinetic_energy": "O 65%, V 35%"}, {"frequency_cm-1": 160, "symmetry": "Au (∥ b)", "relative_intensity": 0, "raman_active": false, "kinetic_energy": "V 62%, O 38%"}, {"frequency_cm-1": 167, "symmetry": "Bg", "relative_intensity": null, "raman_active": true, "kinetic_energy": "V 63%, O 37%"}, {"frequency_cm-1": 168, "symmetry": "Bu (⊥ b)", "relative_intensity": 0, "raman_active": false, "kinetic_energy": "O 50%, V 50%"}, {"frequency_cm-1": 241, "symmetry": "Bg", "relative_intensity": null, "raman_active": true, "kinetic_energy": "O 100%"}, {"frequency_cm-1": 247, "symmetry": "Au (∥ b)", "relative_intensity": 12, "raman_active": false, "kinetic_energy": "O 92%"}, {"frequency_cm-1": 249, "symmetry": "Bu (⊥ b)", "relative_intensity": 2, "raman_active": false, "kinetic_energy": "O 97%"}, {"frequency_cm-1": 260, "symmetry": "Ag", "relative_intensity": null, "raman_active": true, "kinetic_energy": "O 89%"}, {"frequency_cm-1": 277, "symmetry": "Bg", "relative_intensity": null, "raman_active": true, "kinetic_energy": "O 73%, V 27%"}, {"frequency_cm-1": 277, "symmetry": "Au (∥ b)", "relative_intensity": 14, "raman_active": false, "kinetic_energy": "O 72%, V 28%"}, {"frequency_cm-1": 285, "symmetry": "Au (∥ b)", "relative_intensity": 4, "raman_active": false, "kinetic_energy": "O 69%, V 31%"}, {"frequency_cm-1": 285, "symmetry": "Bg", "relative_intensity": null, "raman_active": true, "kinetic_energy": "O 69%, V 31%"}, {"frequency_cm-1": 306, "symmetry": "Bu (⊥ b)", "relative_intensity": 17, "raman_active": false, "kinetic_energy": "O 86%"}, {"frequency_cm-1": 324, "symmetry": "Ag", "relative_intensity": null, "raman_active": true, "kinetic_energy": "O 84%, V 16%"}, {"frequency_cm-1": 380, "symmetry": "Bu (⊥ b)", "relative_intensity": 58, "raman_active": false, "kinetic_energy": "O 71%, V 29%"}, {"frequency_cm-1": 393, "symmetry": "Ag", "relative_intensity": null, "raman_active": true, "kinetic_energy": "O 91%"}, {"frequency_cm-1": 402, "symmetry": "Ag", "relative_intensity": null, "raman_active": true, "kinetic_energy": "O 77%, V 23%"}, {"frequency_cm-1": 402, "symmetry": "Bu (⊥ b)", "relative_intensity": 1, "raman_active": false, "kinetic_energy": "O 90%"}, {"frequency_cm-1": 437, "symmetry": "Bu (⊥ b)", "relative_intensity": 5, "raman_active": false, "kinetic_energy": "O 56%, V 44%"}, {"frequency_cm-1": 449, "symmetry": "Ag", "relative_intensity": null, "raman_active": true, "kinetic_energy": "V 54%, O 46%"}, {"frequency_cm-1": 477, "symmetry": "Bu (⊥ b)", "relative_intensity": 4, "raman_active": false, "kinetic_energy": "O 83%, V 17%"}, {"frequency_cm-1": 482, "symmetry": "Ag", "relative_intensity": null, "raman_active": true, "kinetic_energy": "O 97%"}, {"frequency_cm-1": 486, "symmetry": "Au (∥ b)", "relative_intensity": 100, "raman_active": false, "kinetic_energy": "O 88%"}, {"frequency_cm-1": 494, "symmetry": "Bg", "relative_intensity": null, "raman_active": true, "kinetic_energy": "O 89%"}, {"frequency_cm-1": 542, "symmetry": "Bu (⊥ b)", "relative_intensity": 2, "raman_active": false, "kinetic_energy": "O 58%, V 42%"}, {"frequency_cm-1": 544, "symmetry": "Ag", "relative_intensity": null, "raman_active": true, "kinetic_energy": "O 59%, V 41%"}, {"frequency_cm-1": 696, "symmetry": "Au (∥ b)", "relative_intensity": 0, "raman_active": false, "kinetic_energy": "O 98%"}, {"frequency_cm-1": 709, "symmetry": "Bg", "relative_intensity": null, "raman_active": true, "kinetic_energy": "O 98%"}, {"frequency_cm-1": 733, "symmetry": "Bu (⊥ b)", "relative_intensity": 41, "raman_active": false, "kinetic_energy": "O 94%", "motion": "stretches V–O"}, {"frequency_cm-1": 757, "symmetry": "Ag", "relative_intensity": null, "raman_active": true, "kinetic_energy": "O 95%", "motion": "stretches V–O"}, {"frequency_cm-1": 1086, "symmetry": "Bu (⊥ b)", "relative_intensity": 0, "raman_active": false, "kinetic_energy": "O 76%, V 24%", "motion": "stretches V–O"}, {"frequency_cm-1": 1089, "symmetry": "Ag", "relative_intensity": null, "raman_active": true, "kinetic_energy": "O 76%, V 24%", "motion": "stretches V–O"}, {"frequency_cm-1": 1110, "symmetry": "Bu (⊥ b)", "relative_intensity": 9, "raman_active": false, "kinetic_energy": "O 75%, V 25%", "motion": "stretches V–O"}, {"frequency_cm-1": 1133, "symmetry": "Ag", "relative_intensity": null, "raman_active": true, "kinetic_energy": "O 74%, V 26%", "motion": "stretches V–O"}, {"frequency_cm-1": 1605, "symmetry": "Ag", "relative_intensity": null, "raman_active": true, "kinetic_energy": "O 100%", "motion": "stretches O–O"}]}, "structure": {"cell": {"a": 11.617, "b": 3.59, "c": 10.472, "beta": 94.16}, "sites": [["V", "4i", 0.0751, 0, 0.1486], ["V", "4i", 0.2161, 0, 0.8491], ["O", "4i", 0.0728, 0, 0.2972], ["O", "4i", 0.0744, 0, 0.9096], ["O", "4i", 0.1948, 0, 0.7008], ["O", "4i", 0.2468, 0, 0.1103], ["O", "4i", 0.3879, 0, 0.8819], ["O", "4i", 0.4518, 0, 0.4746]], "relaxed_in": "r²SCAN+rVV10", "starting_structure": "a calculated one from the Alexandria database"}, "ground_state": {"method": "r²SCAN+rVV10", "program": "dft", "energy_above_hull_meV_per_atom": 48, "magnetic_order": "antiferromagnetic"}, "notes_on_the_results": {"notes": ["The Born charges, as means over directions and each element's atoms, are 4.82 for V and −1.61 for O. A line's dipole needn't follow from the mean Born charges, since their principal values run from 2.13 to 6.24 for V and from −6.12 to 0.00 for O.", "The remaining notes are on the crystal's structure and ground state.", "Learned potentials relaxed some other structures of this formula and put them higher, and DFT didn't calculate them, so one may still be lower."]}, "run_times": {"this_property": ["r²SCAN+rVV10 finite-difference Γ-point phonons with their ground state (32 atoms, 90 k-points, spin-polarised): 71 min on 16 vCPUs (Intel Xeon).", "r²SCAN+rVV10 single point with Berry-phase polarisation, 49 runs (32 atoms, 144 k-points, spin-polarised): 60 s to 3.9 min each on 16 vCPUs, summing to 1.8 h.", "HSE06 single point (32 atoms, 18 k-points, spin-polarised): 92 s on 16 vCPUs (Intel Xeon).", "HSE06 DFPT permittivity and Born charges with their ground state (32 atoms, 18 k-points, further k-points of its own for the field's response, spin-polarised): 15 min on 32 vCPUs (AMD EPYC).", "Together these used 56 vCPU-hours."]}}